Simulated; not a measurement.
{"formula": "MnPSe3", "space_group": "R-3", "property": "the paramagnet's gap, local moments and mass enhancement, from its d electrons' repulsion", "method": {"name": "DFT+DMFT, starting from the crystal as relaxed in r²SCAN+rVV10", "program": "w2dynamics 1.1.5; Quantum ESPRESSO 7.5; TRIQS 4.0.2", "settings": {"double_counting": "following", "bands": "pbesol", "kelvin": 600, "anion_u": true}, "run_in": "PBEsol+DMFT at 600 K", "by_quantity": ["band gap: PBEsol+DMFT at 600 K, paramagnetic"], "in_general": "Dynamical mean-field theory solves open d shells' density–density repulsion by quantum Monte Carlo, without magnetic order, spin–orbit coupling or correlations between atoms. It starts from DFT, with a fixed U lowering anions' p levels. U is from linear response (±0.5 eV), and J 70% of the atom's. Gaps are mostly within 1 eV of measurement (Fe₂O₃'s is nearly doubled), γ within about threefold. Some Mott insulators stay metallic. This calculation starts from PBEsol's bands. In our tests its gaps on r²SCAN's and PBEsol's bands differed by up to about 0.8 eV, either way. On r²SCAN's its γ was lower in 9 of 10 metals, typically by 15%, and so further below measurement in 8. On r²SCAN's bands over a third of the high-spin oxides of Mn, Fe and Co didn't settle, and so got no values. On PBEsol's, the fluoride MnF₂'s gap is 2 to 4 eV too narrow. Quantum ESPRESSO gives the bands and U. TRIQS gives the orbitals and lattice sums, and w2dynamics the Monte Carlo, which TRIQS repeats. Our own scripts run the loop, fit the self-energy, and derive gaps, masses and γ.", "caveats": ["A broad band may give none, though it holds many states. The gap is found from a self-energy that is continued from imaginary frequencies, so gaps that differ by under about 0.4 eV may differ only by noise.", "Hund's coupling, the double counting and the use of a U on anions were chosen here to suit measured gaps, masses and heat capacities, perhaps including this crystal's."]}, "structure": {"cell": {"a": 6.354, "c": 20.072}, "sites": [["Mn", "6c", 0, 0, 0.1675], ["P", "6c", 0, 0, 0.4446], ["Se", "18f", -0.0009, 0.3351, 0.2512]], "relaxed_in": "r²SCAN+rVV10", "starting_structure": "a calculated one from the Materials Project"}, "values": {"paramagnet's_state_by_DMFT_(insulator_semimetal_bad_metal_damped_metal_or_Fermi_liquid)": "insulator", "paramagnet's_gap_by_DMFT_in_eV": 2.0, "magnetic_ions'_share_of_the_states_at_the_poorer_edge_of_the_gap_by_DMFT_taken_as_0_if_there_is_no_gap_or_a_wide_band_sets_it_in_%": 5, "mass_enhancement_by_DMFT": null, "electronic_heat_capacity_coefficient_γ_by_DMFT_per_formula_unit_in_mJ/(mol_K²)": null, "paramagnet's_largest_lasting_local_moment_along_one_axis_by_DMFT_in_μB": 4.8, "largest_instantaneous_local_moment_along_one_axis_by_DMFT_in_μB": 4.8}, "notes_on_the_results": {"notes": ["DFT+DMFT of the paramagnet at 600 K, by w2dynamics and TRIQS on Quantum ESPRESSO's PBEsol bands without spin. A fixed U, from linear response in other compounds, acts on the p shells: 2 eV on P and 3 eV on Se. The d shells have U from linear response and J at 70% of the free atom's: 5.7 and 0.76 eV for Mn.", "The paramagnet is an insulator, with a gap of 2.0 eV, where the bands have none. In their nearest 0.5 eV, the main bodies of states are 22% Mn d on the filled side and 5% Mn d on the empty one.", "Mn's d shell holds 5.12 electrons with its share of the bonds (5.82 in the bands), and that number fluctuates by ±0.43. Electrons in each orbital, lowest level first (x lies along a, and z at right angles to a and b): t₂g 1.00 × 2; t₂g (dz²) 1.01; eg 1.06 × 2.", "Mn's moment is 4.80 μB at any instant, as a root mean square along one axis, and 4.78 μB of that lasts rather than being screened. Its d states peak at about −3.1, −1.5 and +3.1 eV from the middle of the gap. Peaks that lie over 1 eV away are rough, and may merge. A broad band may give none, though it holds many states. The gap is found from a self-energy that is continued from imaginary frequencies, so gaps that differ by under about 0.4 eV may differ only by noise."]}, "run_times": {"this_calculation": ["Quantum ESPRESSO, DFPT@PBEsol linear-response Hubbard U with its ground state (10 atoms, 1 perturbed atom, coarse k- and q-meshes): 68 s on 16 vCPUs (AMD EPYC)."]}}